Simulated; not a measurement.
{"formula": "K2TlAgCl6", "space_group": "P2_1/c", "property": "electric field gradients and quadrupole couplings", "method": {"name": "r²SCAN+rVV10", "program": "dft", "known_error": "In our tests on 74 crystals, 83 quadrupole couplings of various elements lay typically 10% from the measured ones, and within 25% four times in five, though small ones can be far off."}, "notes": ["The gradients are for atoms at rest. Vzz is the tensor's principal value of largest size. A coupling is the size of eQVzz/h, for the isotope's tabulated quadrupole moment Q (Stone, IAEA, INDC(NDS)-0833, 2021). A site's number counts its element's sites in the structure's order.", "Spin–orbit coupling is left out, which can move the gradients at and beside Tl. In our tests it moved some heavy elements' by next to nothing, and Bi's in Bi₂Se₃ by over half.", "We haven't compared a gradient at Tl with measurement, so the known error doesn't cover it.", "The remaining notes are on the crystal's structure and ground state.", "r²SCAN+rVV10 puts Cu's and Ag's filled d levels too high, so such a compound's gap is typically 1 to 2 eV too narrow, and can close."], "caution": "The crystal's structure or ground state is in some doubt; see the notes after the results.", "values": {"sites": {"K": {"Vzz_1e21_V_per_m2": -0.59, "asymmetry": 0.23, "isotope": "39K", "quadrupole_coupling_size_MHz": 0.862, "highest_NQR_line_MHz": 0.435}, "Tl": {"Vzz_1e21_V_per_m2": 2.95, "asymmetry": 0.42}, "Ag": {"Vzz_1e21_V_per_m2": 1.17, "asymmetry": 0.44}, "Cl1": {"Vzz_1e21_V_per_m2": 15.4, "asymmetry": 0.16, "Vzz_axis": "towards a neighbouring Tl", "isotope": "35Cl", "quadrupole_coupling_size_MHz": 30.4, "highest_NQR_line_MHz": 15.3}, "Cl2": {"Vzz_1e21_V_per_m2": 14.4, "asymmetry": 0.03, "Vzz_axis": "towards a neighbouring Tl", "isotope": "35Cl", "quadrupole_coupling_size_MHz": 28.4, "highest_NQR_line_MHz": 14.2}, "Cl3": {"Vzz_1e21_V_per_m2": 14.4, "asymmetry": 0.06, "Vzz_axis": "towards a neighbouring Tl", "isotope": "35Cl", "quadrupole_coupling_size_MHz": 28.4, "highest_NQR_line_MHz": 14.2}}}, "structure": {"cell": {"a": 6.992, "b": 7.454, "c": 12.274, "beta": 124.09}, "sites": [["K", "4e", 0.2789, 0.081, 0.7502], ["Tl", "2a", 0, 0, 0], ["Ag", "2d", 0.5, 0, 0.5], ["Cl", "4e", 0.1539, 0.0159, 0.2482], ["Cl", "4e", 0.2326, 0.6998, 0.0449], ["Cl", "4e", 0.3531, 0.1911, 0.0467]], "relaxed_in": "r²SCAN+rVV10", "starting_structure": "a calculated one from the Open Quantum Materials Database"}, "ground_state": {"method": "r²SCAN+rVV10", "program": "dft", "energy_above_hull_meV_per_atom": 0, "magnetic_order": "none"}, "notes_on_the_results": {"notes": ["By Löwdin's projections, Cl1's p orbital along the axis of Vzz holds 1.67 electrons, and the two across it 1.94 each on average; Cl2's p orbital along the axis of Vzz holds 1.68 electrons, and the two across it 1.94 each on average; Cl3's p orbital along the axis of Vzz holds 1.68 electrons, and the two across it 1.93 each on average. These counts move charge from anions to cations, so they compare only between sites with like neighbours, and to about 0.03 electron. In our tests such counts followed large changes of a gradient, but not always those of about 10%.", "The remaining notes are on the crystal's structure and ground state.", "Learned potentials relaxed some other structures of this formula and put them higher, and DFT didn't calculate them, so one may still be lower."]}, "run_times": {"this_property": ["r²SCAN+rVV10 single point with electric field gradients (20 atoms, 72 k-points): 14 s on 16 vCPUs (Intel Xeon).", "r²SCAN+rVV10 single point (20 atoms, 72 k-points): 23 s on 16 vCPUs (Intel Xeon).", "Together these used 9.9 vCPU-minutes."]}}